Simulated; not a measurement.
{"formula": "Ce3GaS6", "space_group": "Cmc2_1", "property": "magnetic ordering temperature, exchange couplings and magnons", "method": {"name": "r²SCAN fit to collinear orders' energies, with a classical Monte Carlo", "program": "The DFT code and UppASD 6.0.2", "known_error": "Our tests had too few crystals with such spins to give its error."}, "notes": ["These values belong to the calculated collinear order, which may well not be the real one, and another order would have others.", "The Curie–Weiss temperature is much rougher than an ordering temperature, and can have the wrong sign where couplings compete.", "With the same couplings, quantum spins S would have mean-field and Curie–Weiss temperatures (S + 1)/S times as large as these classical ones.", "An element's sites are numbered as they come in the structure.", "The remaining notes are on the crystal's structure and ground state.", "r²SCAN leaves the 4f electron of trivalent Ce at the Fermi level, which can make an insulator a metal. A partly filled 4f shell has several states in r²SCAN, and a calculation can end in one that is up to 0.1 eV per atom above the lowest.", "Beside the open 4f shell of trivalent Ce, Eu or Yb, the gap in r²SCAN usually opens at the 4f levels, and was 4 to 8 times too narrow in our tests on five oxides.", "r²SCAN can choose the wrong magnetic order, or give one to a crystal that really has none."], "caution": "Some of these results are doubtful; see the notes after them.", "structure": {"cell": {"a": 11.073, "b": 13.827, "c": 6.675}, "sites": [["Ce", "4a", 0, 0.1037, 0], ["Ce", "8b", 0.1859, 0.3985, 0.0684], ["Ga", "4a", 0, 0.3037, 0.6151], ["S", "4a", 0, 0.2844, 0.2765], ["S", "4a", 0, 0.4582, 0.7471], ["S", "8b", 0.1607, 0.0221, 0.2857], ["S", "8b", 0.1613, 0.2376, 0.779]], "relaxed_in": "r²SCAN", "starting_structure": "a calculated one from the Alexandria database"}, "values": {"curie_temperature_K": null}, "ground_state": {"method": "r²SCAN", "program": "dft", "energy_above_hull_meV_per_atom": 0, "magnetic_order": "ferromagnetic", "kind_of_order_is_decided_in_this_method": false}, "notes_on_the_results": {"notes": ["Those differ slightly, which adds to the error of any difference between the runs, and can by itself fail a check.", "The fit is too poor for any of the figures below to be given as a value. Such a misfit comes from couplings of more than two spins, from orbitals that are filled differently in different orders, or from longer couplings than could be fitted.", "The couplings are from the energies of collinear orders, with the relaxed crystal held. 50 runs were made, in cells of up to 40 atoms, of which 12 are left out, for moments that changed their sizes or directions. The k-meshes have 24 to 48 points.", "They are fitted to E = −Σ J e·e over pairs of unit vectors, so a positive J favours parallel spins. There are 7 couplings, out to 5.1 Å, which take in those of longer bonds. Of the couplings, 5 are too small to tell from none, and taken as none. The fit misses the energies by 3.2 meV per spin, where those energies span 21 meV per spin. The spins are Ce1 1.0 and Ce2 1.0 μB, by the orders' net moments. Spin–orbit coupling is left out, and the functional describes the f moments of Ce badly, so what follows may be far from the truth.", "The chief couplings in meV, each with the first atom's number of such neighbours: Ce2–Ce2 +3.93 (2 at 4.36 Å); Ce1–Ce2 +3.47 (2 at 4.59 Å).", "All of one atom's couplings add up to: Ce1 +6.94, Ce2 +11.3 meV.", "In the model this order is stable against every small turn, so no spiral, canting or other order lies lower.", "In a classical Monte Carlo (UppASD) it orders at 2.1 K, against 40 K in mean field. Its couplings of over a twentieth of the strongest join the spins only into chains. The Monte Carlo's figure then rests on what little holds the order together, and on the shape of the sample that was simulated, so it isn't given as a value. Whether and where the real crystal orders would also depend on quantum fluctuations and on the anisotropy, which is left out. The Curie–Weiss temperature is +38 K for these classical spins.", "Magnons, by UppASD's linear spin-wave theory without anisotropy: their band is 42 meV wide, and some spins twist almost freely, at least in one direction, so no stiffness is given for the long waves.", "The remaining notes are on the crystal's structure and ground state.", "The magnetic order is undecided, since the lowest states are too close to rank with confidence."]}, "run_times": {"this_property": ["r²SCAN single point, 37 runs (spin-polarised): from 7.1 min (20 atoms, 48 k-points) to 98 min (40 atoms, 24 k-points) on 16 vCPUs, summing to 23 h.", "r²SCAN single point, 13 runs (spin-polarised): from 58 s to 4.7 min (both of those: 40 atoms, 24 k-points) on 16 vCPUs, summing to 33 min.", "r²SCAN single point, with its SCF unconverged, 6 runs (spin-polarised): from 9.7 min to 29 min (both of those: 40 atoms, 32 k-points) on 16 vCPUs (Intel Xeon), summing to 1.7 h.", "UppASD, classical Heisenberg Monte Carlo temperature scan with the model's ground state and spin waves (6 spins and 8 couplings per cell, supercells of some thousands of spins): 17 s on 16 vCPUs (Intel Xeon).", "Together these used 410 vCPU-hours."]}}